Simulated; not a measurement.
{"guest": "Mo", "face": "Al₃Sc(111)", "about": "Mo in place of Sc, from the face inwards. That bears on whether it gathers at the face of a growing film of Al3Sc, or is buried in it. The face was cut from the crystal with a = 4.09 Å, with Al and Sc outermost.", "method": "Plane-wave PAW DFT in VASP 6.6.1, with its usual datasets at 450 eV. rev-vdW-DF2 made the structures, from the proposals of the learned potential PET-MAD. RPBE, BEEF-vdW and r²SCAN+rVV10 are single points on those, with all lengths scaled to each one's own lattice. The face is an ideal one, in a small cell with no other defect, and energies are electronic unless they say otherwise. The slab is Al54Sc18, 12.0 Å thick with its lowest 24 atoms held, in a cell of 0.87 nm² by 25.3 Å. Its k-mesh is 2×2 shifted for structures and 4×4 shifted for energies, which are extrapolated from a Gaussian smearing of 0.2 eV, and have a dipole correction. The slab's runs have no spin, and each state was tested for a magnet from one start in rev-vdW-DF2. Against rev-vdW-DF2's, lengths are +1.1% in RPBE, +0.1% in BEEF-vdW, -0.3% in r²SCAN+rVV10. The guest is counted from solid Mo, and the atom that it replaces from solid Sc, which needn't be in equilibrium with this compound.", "search": "One Sc atom was replaced in each of 3 of its planes. At each site, PET-MAD relaxed 32 starts up to 1.5 Å off the site, and DFT the lowest one or two that stayed within 2.4 Å of it and left the other atoms on theirs. Any structure in which whole planes of the film had slid was set aside, even if lower, since these values are for the unfaulted film. The guest may be lower between the atoms, on top of the face, or where a neighbour has filled the site, none of which is sought here, and nor is any barrier.", "known_errors": ["Our check against measurements, mostly quoted ones, had only lone atoms in pure metals, with no halogen and only two on a lattice site. It added the interstitials' zero-point energies. For the deepest H's energy against the enthalpy of solution in the bulk, in 14 cases (H), rev-vdW-DF2 was off by a mean 0.11 eV (24% of their mean size), and by 21% in the changes between them, which met our mark. The first figure is 42% in RPBE, 52% in BEEF-vdW and 23% in r²SCAN+rVV10. For the face's state against the deepest, beside the enthalpy of segregation, in 15 cases (C, S, Si and H), rev-vdW-DF2 was off by a mean 0.29 eV (23% of their mean size), and by 56% in the changes between them, which missed our mark. The first figure is 25% in RPBE, 25% in BEEF-vdW and 30% in r²SCAN+rVV10. Those on a lattice site were off by 0.70 eV (50%) and 0.75 eV (79%), against measurements that we had marked beforehand as weak.", "In random samples, the differences between a case's states and tops moved by a mean 0.01 eV (1% of their mean size) and at most 0.10 eV, in 174 cases, with two more k-points each way in rev-vdW-DF2. Lone atoms' formation energies then moved by a mean 0.01 eV (1% of their mean size) and at most 0.14 eV, in 171 cases. The Bader charges' grid wasn't tested.", "Our DFT code, a second code with its own datasets, differed on the energies between states and tops by a mean 0.02 eV (1% of their mean size) and at most 0.14 eV, in 122 cases, and in r²SCAN+rVV10 by a mean 0.02 eV (1% of their mean size) and at most 0.15 eV, in 122 cases. It didn't repeat the formation energies.", "On lattice sites, a larger slab moved those differences in rev-vdW-DF2 by a mean 0.11 eV (13% of their mean size) and at most 0.53 eV, in 18 cases, and the formation energies by a mean 0.09 eV (5% of their mean size) and at most 0.59 eV, in 20 cases.", "Between the atoms, a larger slab moved those differences in rev-vdW-DF2 by a mean 0.08 eV (4% of their mean size) and at most 0.37 eV, in 9 cases, and the formation energies by a mean 0.05 eV (4% of their mean size) and at most 0.20 eV, in 9 cases.", "With three times the starts, on the same potential, 1 of 119 states and 1 of 15 tops were new or over 0.05 eV lower."], "sites": [{"site_under_the_outermost_atoms_Å": 0.2, "the_guest_lies": "in the site", "formation_energy_eV": {"rev-vdW-DF2": 0.71, "RPBE": 0.65, "BEEF-vdW": 0.58, "r²SCAN+rVV10": 0.63, "range": "0.13 eV, 20% of their mean size", "signs": "agree"}, "energy_over_that_at_4.9_Å_eV": {"rev-vdW-DF2": -0.76, "RPBE": -0.68, "BEEF-vdW": -0.72, "r²SCAN+rVV10": -0.81, "range": "0.13 eV, 18% of their mean size", "signs": "agree"}, "in_rev-vdW-DF2": {"move_off_the_site_Å": 0.32, "height_over_the_clean_face's_outermost_atoms_Å": -0.56, "nearest_neighbours_Å": {"Al": [2.61, 2.62, 2.62, 2.85, 2.85, 2.86, 2.86, 2.86, 2.86]}, "bader_charge_e": -1.47, "largest_move_of_a_film_atom_Å": 0.09, "it_and_its_neighbours_Å": "Mo 0.00 0.00 -0.56; Al -0.84 -1.45 -2.56; Al 1.68 0.00 -2.57; Al -0.84 1.46 -2.57; Al -0.02 2.81 -0.05; Al 2.44 1.39 -0.05; Al -2.42 1.42 -0.04; Al 2.44 -1.39 -0.04; Al -2.43 -1.41 -0.04; Al -0.01 -2.81 -0.04"}}, {"site_under_the_outermost_atoms_Å": 2.6, "the_guest_lies": "in the site", "formation_energy_eV": {"rev-vdW-DF2": 1.04, "RPBE": 0.89, "BEEF-vdW": 0.87, "r²SCAN+rVV10": 0.98, "range": "0.17 eV, 18% of their mean size", "signs": "agree"}, "energy_over_that_at_4.9_Å_eV": {"rev-vdW-DF2": -0.44, "RPBE": -0.43, "BEEF-vdW": -0.43, "r²SCAN+rVV10": -0.45, "range": "0.02 eV, 5% of their mean size", "signs": "agree"}, "in_rev-vdW-DF2": {"move_off_the_site_Å": 0.24, "height_over_the_clean_face's_outermost_atoms_Å": -2.83, "nearest_neighbours_Å": {"Al": [2.69, 2.69, 2.69, 2.84, 2.84, 2.84, 2.84, 2.85, 2.85, 3.15, 3.15, 3.15]}, "bader_charge_e": -1.37, "largest_move_of_a_film_atom_Å": 0.14, "it_and_its_neighbours_Å": "Mo 0.00 0.00 -2.83; Al -0.83 -1.44 -4.94; Al -0.82 1.44 -4.94; Al 1.66 0.01 -4.94; Al 2.44 -1.43 -2.53; Al -2.45 1.40 -2.53; Al 0.03 -2.82 -2.54; Al -2.46 -1.39 -2.54; Al 0.02 2.83 -2.54; Al 2.44 1.44 -2.54; Al 0.80 -1.38 -0.11; Al -1.60 0.00 -0.11; Al 0.81 1.39 -0.11"}}, {"site_under_the_outermost_atoms_Å": 4.9, "the_guest_lies": "in the site", "formation_energy_eV": {"rev-vdW-DF2": 1.48, "RPBE": 1.32, "BEEF-vdW": 1.3, "r²SCAN+rVV10": 1.44, "range": "0.18 eV, 13% of their mean size", "signs": "agree"}, "in_rev-vdW-DF2": {"move_off_the_site_Å": 0.03, "height_over_the_clean_face's_outermost_atoms_Å": -4.95, "nearest_neighbours_Å": {"Al": [2.84, 2.84, 2.85, 2.85, 2.85, 2.85, 2.85, 2.85, 2.85, 2.85, 2.85, 2.85]}, "bader_charge_e": -1.07, "largest_move_of_a_film_atom_Å": 0.09, "it_and_its_neighbours_Å": "Mo 0.00 0.00 -4.95; Al 2.46 1.42 -4.95; Al 0.00 2.84 -4.95; Al 0.82 -1.41 -2.61; Al 0.00 -2.85 -4.96; Al -2.47 1.42 -4.95; Al 2.47 -1.43 -4.95; Al -2.47 -1.43 -4.96; Al -1.63 0.00 -2.61; Al -0.83 1.43 -7.28; Al -0.82 -1.43 -7.28; Al 1.65 0.00 -7.28; Al 0.81 1.41 -2.60"}}], "doubts": ["Some of these results are doubtful; see the notes after them."], "notes_on_the_results": {"doubts": ["The state at 2.6 Å may be a magnet, as its test with spin gave no usable energy."]}, "run_times": ["rev-vdW-DF2 single points on a crystal at several volumes in VASP, 3 runs (1 to 4 atoms): 353 to 442 s each on 16 vCPUs (AMD EPYC).", "RPBE single points on a crystal at several volumes in VASP, 3 runs (1 to 4 atoms): 25 to 56 s each on 16 vCPUs (AMD EPYC).", "BEEF-vdW single points on a crystal at several volumes in VASP, 3 runs (1 to 4 atoms): 408 to 589 s each on 16 vCPUs (AMD EPYC).", "r²SCAN+rVV10 single points on a crystal at several volumes in VASP, 3 runs (1 to 4 atoms): 94 to 231 s each on 16 vCPUs (AMD EPYC).", "a search with the learned potential PET-MAD, 4 runs (72 atoms): 64 to 75 s each on 16 vCPUs (AMD EPYC).", "rev-vdW-DF2 relaxation of a slab in VASP, with the learned potential PET-MAD choosing the steps, 5 runs (72 atoms): 316 to 604 s each on 16 vCPUs (AMD EPYC, Intel Xeon).", "rev-vdW-DF2 single point on a slab in VASP, with Bader's charges by critic2, 4 runs (72 atoms): 457 to 677 s each on 16 vCPUs (AMD EPYC, Intel Xeon).", "RPBE, BEEF-vdW and r²SCAN+rVV10 single points on a slab in VASP, 4 runs (72 atoms): 2,628 to 4,144 s each on 16 vCPUs (AMD EPYC, Intel Xeon).", "rev-vdW-DF2 test for spin in VASP, 4 runs (72 atoms): 617 to 2,697 s each on 16 vCPUs (AMD EPYC, Intel Xeon)."]}